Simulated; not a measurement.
{"formula": "Zr3Ga", "space_group": "Pm-3m", "property": "plasma frequency and Fermi velocity", "method": {"name": "r²SCAN", "program": "Our DFT code and BoltzTraP2 26.3.1", "known_error": "In our tests on 28 metals, its plasma frequencies missed the measured ones by 13% in the median and were mostly too high, most of all in the magnets Fe and FeSn, at 1.7 and 2.6 times the measured."}, "notes": ["BoltzTraP2 interpolated the bands from 110 irreducible k-points. The sums over the Fermi surface are at 300 K, without spin–orbit coupling. The plasma frequency is Drude's, unscreened. All electrons are taken to have one mean free path λ, which isn't calculated. Correlations that make electrons heavier are left out."], "caution": "The crystal's structure or ground state is in some doubt; see the notes after the results.", "values": {"plasma_frequency_eV": 4.05, "rms_fermi_velocity_1e5_m_per_s": 4.59, "resistivity_times_mean_free_path_1e-16_ohm_m2": 14.0}, "structure": {"cell": {"a": 4.343}, "sites": [["Zr", "3c", 0, 0.5, 0.5], ["Ga", "1a", 0, 0, 0]], "relaxed_in": "r²SCAN", "starting_structure": "a calculated one from the Materials Project"}, "ground_state": {"method": "r²SCAN", "program": "our DFT code", "energy_above_hull_meV_per_atom": 47, "magnetic_order": "none"}, "notes_on_the_results": {"notes": ["On their own k-mesh, these sums have 0.61 states per eV and atom at the Fermi level.", "The remaining notes are on the crystal's structure and ground state.", "Only estimates put some other structures of this formula higher, so one may still be lower. They rest partly on a stored DFT result in VASP's r²SCAN+D4, shifted by a fit to the scale of our DFT code's r²SCAN, and partly on a structure that a learned potential relaxed, and DFT didn't."]}, "run_times": {"this_property": ["Our DFT code, r²SCAN single point with band energies, 3 runs (4 atoms, 9×9×9 k-mesh): from 8 s (bands at 44 k-points) to 12 s (bands at 320 k-points) on 4 vCPUs (Intel Xeon), summing to 29 s.", "BoltzTraP2, band interpolation and Boltzmann transport, 2 runs (4 atoms, 5 bands): 5 s (44 irreducible k-points) and 5 s (110 irreducible k-points) on 4 vCPUs (Intel Xeon).", "Together these used 2.6 vCPU-minutes."]}}